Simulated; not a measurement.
{"material": "amorphous Ca₄₀Si₃₈Al₂₂ oxynitride with 33% N", "nominal_atomic_percent": {"Al": 9.65, "Ca": 17.55, "N": 18.52, "O": 37.6, "Si": 16.67}, "how_its_cells_were_made": "The learned potential PET-MAD-S 1.6 cooled 6 melts of about 99 atoms (starting temperature 3700 to 4300 K) at 81 to 95 K/ps, with its pressure corrected to DFT's, to 45% of their starting temperature, and then to 300 K in a few ps. VASP, in r²SCAN+rVV10 without spin, then relaxed each glass's atoms and volume at 0 K. Springs kept the hot anions from pairing. So fast a quench leaves more disorder than a real glass has, and the composition may really crystallise or unmix.", "cell": "Number 1 of 6. One cell's values scatter about the glass's.", "atoms_in_the_cell": {"Al": 10, "Ca": 17, "N": 18, "O": 37, "Si": 16}, "structure": {"method": "A learned potential's quench, last relaxed in r²SCAN+rVV10 by our DFT code.", "cubic_cell_side_angstrom": 10.823, "positions_angstrom": {"Al": [[8.2, 4.6, 6.07], [5.73, 2.75, 7.5], [7.66, 2.76, 3.66], [6.63, 4.25, 10.32], [2.61, 9.56, 9.58], [9.84, 1.26, 3.43], [2.82, 10.41, 3.55], [10.36, 5.76, 8.06], [6.18, 6.67, 5.61], [2.29, 8.05, 1.91]], "Ca": [[2.93, 0.91, 7.35], [2.3, 3.94, 5.21], [6.74, 9.74, 3.7], [10.42, 9.19, 0.87], [2.01, 2.64, 1.95], [7.23, 6.66, 2.29], [4.42, 2.21, 10.08], [5.81, 10.04, 7.65], [10.34, 2.39, 7.64], [9.42, 2.3, 0.27], [10.45, 9.73, 7.49], [4.76, 7.11, 0.34], [3.61, 4.94, 8.19], [10.44, 4.45, 3.32], [7.13, 7.42, 8.43], [3.92, 7.87, 4.63], [4.9, 1.36, 4.48]], "N": [[2.68, 0.6, 10.3], [1.22, 7.18, 0.74], [1.5, 9.12, 3.23], [0.56, 2.66, 9.72], [3.18, 7.04, 9.15], [0.61, 4.32, 1.09], [0.57, 2.19, 3.73], [10.64, 7.14, 6.8], [3.23, 9.08, 0.61], [0.22, 10.64, 5.29], [4.63, 5.61, 4.65], [3.51, 9.56, 8.0], [0.63, 5.64, 9.66], [4.36, 3.2, 6.3], [5.26, 0.25, 0.61], [6.78, 6.09, 10.5], [9.35, 6.34, 1.01], [5.2, 7.52, 6.98]], "O": [[6.73, 8.83, 1.46], [9.5, 4.45, 7.23], [8.44, 8.73, 6.89], [6.59, 9.26, 9.65], [3.1, 0.67, 2.17], [8.88, 0.66, 7.32], [6.05, 3.29, 4.19], [3.23, 4.07, 3.02], [6.39, 7.66, 4.18], [8.5, 4.19, 4.39], [1.09, 5.83, 4.65], [8.94, 2.45, 2.41], [7.67, 0.39, 0.51], [4.45, 9.91, 3.9], [10.82, 0.41, 0.17], [2.89, 3.93, 10.18], [2.52, 7.48, 6.4], [1.55, 5.16, 7.12], [6.43, 4.94, 6.3], [9.78, 8.3, 4.51], [9.05, 6.51, 9.07], [5.1, 1.28, 8.19], [6.32, 2.79, 0.55], [1.27, 2.22, 6.34], [5.63, 3.83, 8.93], [3.4, 6.86, 2.6], [6.57, 0.27, 5.75], [8.43, 4.16, 10.24], [5.35, 5.44, 1.91], [8.13, 6.46, 5.83], [7.35, 2.65, 6.72], [6.59, 1.3, 2.83], [2.69, 0.79, 4.86], [8.56, 1.49, 4.71], [9.85, 10.34, 2.9], [1.02, 8.62, 9.43], [0.9, 0.41, 8.43]], "Si": [[6.57, 9.91, 0.27], [1.09, 1.25, 5.05], [10.82, 9.54, 4.04], [7.87, 1.15, 6.19], [1.26, 4.06, 10.3], [3.57, 10.71, 0.81], [8.46, 5.83, 10.45], [0.12, 5.88, 0.65], [9.24, 7.67, 5.97], [1.23, 6.45, 6.14], [1.04, 1.04, 9.92], [5.29, 4.21, 5.3], [6.47, 1.33, 1.23], [1.63, 7.13, 9.85], [4.15, 5.41, 2.99], [3.66, 7.91, 7.65]]}}, "density": {"method": "The volume that VASP's r²SCAN+rVV10 gave after the learned potential's quench.", "known_error": "It was 4% from the measured density (root mean square) in 45 oxide glasses and dense films.", "g_per_cm3": 2.94}, "thermal_conductivity": {"method": "Calculated by the harmonic theory of Allen and Feldman, in r²SCAN+rVV10 without spin, by our plane-wave PAW DFT code. That relaxed the cell's atoms again at its volume, to 0.003 eV/Å, and found its force constants by perturbation theory, at 500 eV and Γ. They were interpolated to 4×4×4 wavevectors, with the long-ranged forces of the Born charges. A mode's diffusivity sums its couplings to the others by the heat flux, and we gave that sum's delta function a Gaussian's standard deviation of 1.4 meV, which is four spacings of the lower half of the modes. The modes have Bose–Einstein statistics, and the structure is frozen at every temperature. Anharmonicity, the long free paths of sound waves, any electrons' heat and a film's interfaces are left out.", "known_error": "It usually reads low, and it failed its check on films. For about 55 bulk oxide glasses at room temperature, it gave a median 0.8 of the measured value, and 0.65 to 1.1 for eight in ten. About a quarter of those were measured as diffusivities, which we multiplied by our own heat capacities. For 19 oxide and nitride films the median was 0.8 too, but that range was 0.5 to 1.6, and it predicted the changes between one laboratory's films no better than assuming none. In–Zn and In–Ga–Zn oxides read 0.45 to 0.75, and no oxide of Hf or Zr could be checked. Other temperatures are nearly unchecked, and the cold values can be much lower still, as Si₃N₄'s was at 100 K.", "at_300_k_w_per_m_k": 0.962, "along_x_y_and_z_at_300_k_w_per_m_k": [0.918, 1.07, 0.897], "by_temperature_w_per_m_k": {"100 K": 0.479, "150 K": 0.675, "200 K": 0.807, "250 K": 0.897, "300 K": 0.962, "400 K": 1.05, "500 K": 1.1, "600 K": 1.13}}, "dielectric_response": {"method": "Perturbation theory in r²SCAN+rVV10 by our DFT code, on a shifted 2×2×2 mesh, with the ions' part from the harmonic modes at Γ. One soft mode can dominate that part in a cell.", "known_error": "These weren't themselves checked against measurements. In 356 oxide cells both constants were a median 2% above those of a method in VASP, whose static constant erred by about 25% against measured oxides. That one was 1.6 to 1.8 times too high for five of nine films with much La or Zr, and only 0.4 to 0.6 of the four highest measured constants, those of Nb₂O₅, SrTa₂O₆, LaLuO₃ and a bismuth borate.", "electronic_dielectric_constant": 3.21, "static_dielectric_constant": 10.6, "mean_born_charges_e": {"Al": 2.7, "Ca": 2.36, "N": -2.3, "O": -1.96, "Si": 2.91}}, "run_times": ["r²SCAN+rVV10 relaxation, perturbation theory with a field and Allen–Feldman sums in our DFT code (98 atoms): 406 s on 16 vCPUs (AMD EPYC)."]}